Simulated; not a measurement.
{"material": "amorphous B₀.₉Ti₀.₁O₁.₅₅ on monolayer MoS₂", "family": "amorphous insulators on monolayer channels", "design": {"channel": "MoS2", "host": "B", "guest": "Ti", "share": 0.1, "nitrogen": 0}, "what": "one periodic stack of amorphous B₀.₉Ti₀.₁O₁.₅₅ and monolayer MoS₂, with two interfaces", "formula": "Mo12Ti5B50H8O89S24", "method": "A stack is periodic, with one perfect trigonal prismatic sheet of 12 formula units between the two faces of a film of the insulator. The film was melted and quenched alone by the learned potential PET-MAD, with every mass set to 25 u, and four hydrogens on each face, which extra anions balance (two H₂O in an oxide). Restraints kept it within 21 Å, the anions apart, and each hydrogen on an anion near its face. That potential, with D3's dispersion, laid the sheet on the film and set the stack's height. Then r²SCAN+rVV10 relaxed its atoms for up to about eight steps at Γ, and r²SCAN at one other k-point lined up the sheet and the film's middle by the potentials at their atoms. The insulator's edges are medians over 6 cells of the glass alone, which PET-MAD quenched and r²SCAN relaxed. They are from PBE0 with 1/ε∞ of exact exchange, in one snapshot of PET-MAD's zero-point and 300 K vibrations. The sheet is cut from the 2H crystal, as r²SCAN+rVV10 relaxes that. Its edges are the free sheet's in HSE06, each moved as spin–orbit coupling moves r²SCAN's. The code is our DFT code, but for the crystal, the spin–orbit shifts and the glass's ε∞, which are VASP's.", "check_against_measurements": {"summary": "This method failed its check, against 20 barriers for holes by photoemission on MoS₂ and WS₂ of one or more layers. A change of insulator was 1.31 eV off (root mean square), where 0.5 was allowed and predicting no change gives 1.28. The values were 1.0 eV off, and the worst, one each of TiO₂ and ZnO, 2.5 eV. Three changes of channel on silica were 0.95 eV off, against 0.57. Six conduction edges by internal photoemission were from 0.4 eV too low to 1.4 eV too high. These figures are from before hydrogen was tethered to the anions in the melt. The channel's gap, which the barrier for electrons subtracts, is unchecked, as are the density, the permittivity and the bonds.", "properties": {}}, "caveats": ["The barriers rest on the dipoles of the film's faces, which the potential and the assumed amount of hydrogen set, and the standard errors leave that out. The potential feels no long-range field, and nothing keeps a film unpolarised. So a stack's barriers are for the film's middle, between faces whose own can differ by 2 eV. An insulator that is grown on a sheet may meet it quite differently, and its screening of the sheet's gap isn't included.", "A stack has a gap if r²SCAN gives it over 0.3 eV at its one k-point. The others are averaged in, and the mean is unsound if they are the majority.", "By our own rule, a cell is partly crystallised if its cations' strongest Bragg peak is over half a perfect crystal's. Glassy ones have 0.15 to 0.4 of it, and some lie between.", "The hybrid's gaps of these glasses can miss those of real films by about 2 eV either way. Silica's is 9.9 eV against a measured 8.9 (Afanas'ev and Stesmans, 2000).", "The quick quench leaves defects in some films, such as molecules of water, or silicon with under four anions."], "this_stack": {"electron_barrier_ev": 2.49, "hole_barrier_ev": 4.093, "r2scan_gap_at_one_k_point_ev": 2.129}, "mean_of_all_stacks": {"electron_barrier_ev": 2.406, "hole_barrier_ev": 4.178, "percent_with_a_gap": 93.75}, "partly_crystallised": false, "strongest_bragg_peak_of_the_cations": 0.164, "closest_pair_across_without_hydrogen": {"atoms": "S–O", "angstrom": 3.07}, "hydrogens_on_no_anion": 0, "oxygens_with_two_or_more_hydrogens": 1, "quench_ps": 14.7, "structure_from_learned_potential": {"lattice_angstrom": [[11.0, 0.0, 0.0], [-5.5, 9.526, 0.0], [0.0, 0.0, 27.354]], "sites_fractional": [["Mo", 0.1748, 0.6759, 0.0489], ["S", 0.8419, 0.3423, 0.993], ["S", 0.8427, 0.3438, 0.1063], ["Mo", 0.3405, 0.0081, 0.0495], ["S", 0.0077, 0.6761, 0.9919], ["S", 0.0089, 0.6776, 0.1056], ["Mo", 0.1745, 0.1755, 0.0497], ["S", 0.8407, 0.8426, 0.9922], ["S", 0.8419, 0.8426, 0.1062], ["Mo", 0.3418, 0.5096, 0.0499], ["S", 0.0085, 0.1757, 0.9927], ["S", 0.0084, 0.1758, 0.1064], ["Mo", 0.5077, 0.8415, 0.0495], ["S", 0.1752, 0.5084, 0.9926], ["S", 0.1748, 0.5099, 0.1064], ["Mo", 0.508, 0.3427, 0.0502], ["S", 0.1751, 0.0099, 0.9923], ["S", 0.1734, 0.0085, 0.1061], ["Mo", 0.6744, 0.677, 0.0494], ["S", 0.3416, 0.3431, 0.9936], ["S", 0.341, 0.3426, 0.1069], ["Mo", 0.8419, 0.0087, 0.0495], ["S", 0.5073, 0.6755, 0.9926], ["S", 0.5082, 0.6762, 0.1066], ["Mo", 0.6753, 0.175, 0.05], ["S", 0.3421, 0.8427, 0.9923], ["S", 0.3407, 0.8417, 0.1063], ["Mo", 0.8417, 0.5102, 0.0494], ["S", 0.5092, 0.1753, 0.9937], ["S", 0.5072, 0.1748, 0.1067], ["Mo", 0.0077, 0.8431, 0.0489], ["S", 0.674, 0.5096, 0.9929], ["S", 0.6754, 0.512, 0.1061], ["Mo", 0.009, 0.3421, 0.0496], ["S", 0.6748, 0.0085, 0.9929], ["S", 0.6748, 0.0079, 0.1065], ["O", 0.3062, 0.3586, 0.8771], ["B", 0.7022, 0.2604, 0.7092], ["O", 0.6792, 0.6772, 0.3578], ["O", 0.8157, 0.6871, 0.5471], ["O", 0.5947, 0.5366, 0.253], ["O", 0.3019, 0.8117, 0.4799], ["O", 0.1495, 0.005, 0.7377], ["O", 0.6351, 0.662, 0.8707], ["O", 0.373, 0.9282, 0.5699], ["O", 0.428, 0.7962, 0.7259], ["O", 0.4706, 0.3177, 0.6695], ["O", 0.9677, 0.2472, 0.3808], ["O", 0.9499, 0.0394, 0.4053], ["O", 0.8008, 0.8598, 0.4596], ["B", 0.9234, 0.6319, 0.8215], ["B", 0.3803, 0.6474, 0.4479], ["O", 0.7679, 0.51, 0.4894], ["O", 0.8817, 0.4951, 0.834], ["B", 0.5953, 0.6597, 0.2556], ["O", 0.535, 0.8011, 0.8732], ["B", 0.7594, 0.4195, 0.859], ["O", 0.5221, 0.0319, 0.8739], ["B", 0.8891, 0.9435, 0.8317], ["B", 0.6077, 0.1573, 0.8729], ["B", 0.4151, 0.4431, 0.3391], ["O", 0.0429, 0.7979, 0.66], ["B", 0.9985, 0.1768, 0.4142], ["O", 0.7178, 0.2822, 0.8701], ["O", 0.4489, 0.5136, 0.3831], ["O", 0.2101, 0.506, 0.8572], ["O", 0.0292, 0.7034, 0.789], ["O", 0.9159, 0.361, 0.615], ["O", 0.548, 0.2085, 0.5361], ["O", 0.9239, 0.5811, 0.621], ["B", 0.332, 0.2486, 0.8677], ["B", 0.3012, 0.8407, 0.6067], ["B", 0.8615, 0.0496, 0.5591], ["B", 0.3564, 0.0906, 0.4169], ["B", 0.7944, 0.6713, 0.3423], ["O", 0.5916, 0.9774, 0.4937], ["Ti", 0.2036, 0.1688, 0.7709], ["O", 0.0392, 0.6098, 0.2904], ["O", 0.9859, 0.7249, 0.4873], ["B", 0.3175, 0.0919, 0.2628], ["O", 0.2387, 0.0156, 0.2245], ["O", 0.6803, 0.4764, 0.8731], ["B", 0.8573, 0.643, 0.5073], ["B", 0.5891, 0.5878, 0.3939], ["B", 0.5562, 0.2772, 0.6882], ["O", 0.5935, 0.6005, 0.6276], ["O", 0.7327, 0.3957, 0.5826], ["B", 0.8123, 0.4568, 0.3462], ["B", 0.4273, 0.5665, 0.5246], ["O", 0.2559, 0.0748, 0.3083], ["B", 0.0849, 0.3079, 0.7675], ["O", 0.3872, 0.0831, 0.4636], ["O", 0.1846, 0.6922, 0.7319], ["O", 0.6251, 0.3103, 0.7341], ["O", 0.5549, 0.6859, 0.5334], ["O", 0.9468, 0.9923, 0.8767], ["O", 0.266, 0.1513, 0.8325], ["B", 0.1246, 0.5504, 0.3004], ["O", 0.8272, 0.5792, 0.3641], ["O", 0.8521, 0.8266, 0.6345], ["O", 0.8745, 0.7519, 0.3042], ["B", 0.0292, 0.7711, 0.4405], ["O", 0.9133, 0.6145, 0.2141], ["B", 0.6416, 0.7868, 0.8566], ["B", 0.0092, 0.9327, 0.7487], ["B", 0.3143, 0.7695, 0.7528], ["O", 0.9085, 0.8422, 0.718], ["B", 0.2324, 0.735, 0.4393], ["O", 0.6728, 0.3802, 0.2055], ["O", 0.3444, 0.2301, 0.5402], ["O", 0.334, 0.8158, 0.8007], ["O", 0.152, 0.3046, 0.811], ["B", 0.4706, 0.2697, 0.519], ["O", 0.4296, 0.2408, 0.8961], ["O", 0.4046, 0.0578, 0.3738], ["O", 0.8268, 0.2742, 0.7208], ["O", 0.9423, 0.5242, 0.7288], ["O", 0.1989, 0.7677, 0.88], ["B", 0.9339, 0.821, 0.6702], ["O", 0.5183, 0.3693, 0.4831], ["O", 0.8997, 0.1377, 0.5991], ["O", 0.9809, 0.9763, 0.7929], ["O", 0.7533, 0.9139, 0.5587], ["O", 0.2749, 0.6475, 0.4202], ["B", 0.4927, 0.6008, 0.6558], ["O", 0.3306, 0.4602, 0.3067], ["O", 0.4553, 0.1895, 0.2551], ["B", 0.3055, 0.0896, 0.3537], ["Ti", 0.5766, 0.3687, 0.2743], ["O", 0.4761, 0.6687, 0.2604], ["O", 0.718, 0.7857, 0.2511], ["B", 0.2247, 0.3933, 0.8498], ["O", 0.3649, 0.8536, 0.6512], ["B", 0.0551, 0.2072, 0.5019], ["Ti", 0.6471, 0.8475, 0.489], ["O", 0.2462, 0.6067, 0.2755], ["O", 0.9838, 0.8487, 0.4159], ["O", 0.3617, 0.3107, 0.7441], ["B", 0.4147, 0.377, 0.701], ["O", 0.4139, 0.4965, 0.689], ["B", 0.912, 0.9165, 0.4285], ["B", 0.0459, 0.705, 0.6273], ["O", 0.9623, 0.9225, 0.243], ["B", 0.3524, 0.5763, 0.2817], ["B", 0.8601, 0.4468, 0.6061], ["O", 0.6236, 0.211, 0.6661], ["Ti", 0.4298, 0.9765, 0.5067], ["B", 0.9723, 0.3626, 0.3624], ["B", 0.2633, 0.7925, 0.8414], ["O", 0.6458, 0.5724, 0.4355], ["O", 0.08, 0.215, 0.7354], ["B", 0.2919, 0.3197, 0.5432], ["O", 0.3836, 0.4565, 0.556], ["O", 0.8695, 0.3921, 0.3725], ["B", 0.937, 0.399, 0.7365], ["B", 0.975, 0.6163, 0.2519], ["O", 0.4736, 0.3631, 0.3283], ["B", 0.4179, 0.7837, 0.6753], ["O", 0.7286, 0.1818, 0.5686], ["O", 0.0429, 0.4032, 0.7632], ["B", 0.849, 0.2277, 0.5961], ["O", 0.8513, 0.6943, 0.8389], ["B", 0.6697, 0.2639, 0.5631], ["O", 0.1627, 0.7365, 0.6012], ["B", 0.0535, 0.641, 0.7498], ["O", 0.0812, 0.4425, 0.3311], ["O", 0.7473, 0.8797, 0.8263], ["O", 0.9245, 0.1002, 0.5148], ["B", 0.8481, 0.818, 0.2665], ["O", 0.2622, 0.1279, 0.3965], ["O", 0.1538, 0.2727, 0.537], ["O", 0.1269, 0.7478, 0.4182], ["B", 0.7227, 0.614, 0.8611], ["O", 0.4677, 0.7109, 0.6501], ["O", 0.5185, 0.7444, 0.4415], ["B", 0.6429, 0.4805, 0.4692], ["Ti", 0.7213, 0.7387, 0.5873], ["O", 0.0791, 0.2464, 0.4544], ["O", 0.3434, 0.5534, 0.4857], ["O", 0.7371, 0.3959, 0.3048], ["H", 0.7659, 0.4667, 0.2028], ["H", 0.6795, 0.3007, 0.1945], ["H", 0.9344, 0.9559, 0.2151], ["H", 0.1394, 0.964, 0.2329], ["H", 0.5398, 0.8921, 0.8687], ["H", 0.0471, 0.0308, 0.8758], ["H", 0.4769, 0.3225, 0.9167], ["H", 0.262, 0.5656, 0.8843]]}, "structure_after_r2scan": {"lattice_angstrom": [[11.0, 0.0, 0.0], [-5.5, 9.526, 0.0], [0.0, 0.0, 27.354]], "sites_fractional": [["Mo", 0.1991, 0.695, 0.0475], ["S", 0.8658, 0.3619, 0.9911], ["S", 0.8664, 0.3615, 0.1052], ["Mo", 0.3645, 0.0269, 0.0474], ["S", 0.0315, 0.6942, 0.9905], ["S", 0.0338, 0.6966, 0.1046], ["Mo", 0.1989, 0.1943, 0.0479], ["S", 0.8631, 0.8599, 0.9913], ["S", 0.8665, 0.8622, 0.1052], ["Mo", 0.3656, 0.5283, 0.0485], ["S", 0.0323, 0.1947, 0.9908], ["S", 0.0326, 0.1948, 0.1051], ["Mo", 0.5317, 0.8614, 0.0481], ["S", 0.1995, 0.5278, 0.9908], ["S", 0.1986, 0.5288, 0.1052], ["Mo", 0.5326, 0.3614, 0.0489], ["S", 0.1985, 0.0283, 0.9901], ["S", 0.1985, 0.0274, 0.1047], ["Mo", 0.6981, 0.6944, 0.0489], ["S", 0.3668, 0.3621, 0.9918], ["S", 0.365, 0.3609, 0.1056], ["Mo", 0.8655, 0.0282, 0.048], ["S", 0.532, 0.6944, 0.9914], ["S", 0.5314, 0.6952, 0.1057], ["Mo", 0.6995, 0.1946, 0.0483], ["S", 0.3659, 0.8612, 0.9902], ["S", 0.3646, 0.8613, 0.1049], ["Mo", 0.866, 0.5286, 0.0484], ["S", 0.5339, 0.1953, 0.9917], ["S", 0.5302, 0.1919, 0.1049], ["Mo", 0.0322, 0.8616, 0.0475], ["S", 0.6988, 0.5283, 0.9918], ["S", 0.6995, 0.5282, 0.106], ["Mo", 0.0327, 0.3615, 0.048], ["S", 0.6988, 0.0281, 0.9909], ["S", 0.6989, 0.0278, 0.1053], ["O", 0.3487, 0.3815, 0.8724], ["B", 0.686, 0.2859, 0.724], ["O", 0.6824, 0.6546, 0.3483], ["O", 0.8094, 0.688, 0.5487], ["O", 0.5961, 0.4746, 0.2502], ["O", 0.299, 0.833, 0.4748], ["O", 0.1327, 0.0311, 0.7328], ["O", 0.6326, 0.6974, 0.8743], ["O", 0.3525, 0.9181, 0.5698], ["O", 0.4262, 0.8344, 0.7272], ["O", 0.469, 0.353, 0.6754], ["O", 0.0309, 0.2957, 0.405], ["O", 0.9456, 0.0517, 0.407], ["O", 0.794, 0.8667, 0.4592], ["B", 0.8953, 0.6435, 0.8144], ["B", 0.364, 0.6414, 0.4512], ["O", 0.7507, 0.5103, 0.4903], ["O", 0.8487, 0.506, 0.8267], ["B", 0.5893, 0.5929, 0.2438], ["O", 0.5436, 0.846, 0.8734], ["B", 0.7276, 0.4301, 0.8531], ["O", 0.4887, 0.0501, 0.87], ["B", 0.9106, 0.949, 0.8414], ["B", 0.5433, 0.1822, 0.8719], ["B", 0.4208, 0.4035, 0.3342], ["O", 0.0165, 0.7766, 0.6688], ["B", 0.0234, 0.1821, 0.4265], ["O", 0.6759, 0.2916, 0.8606], ["O", 0.4535, 0.4916, 0.3739], ["O", 0.288, 0.5575, 0.8527], ["O", 0.0099, 0.7162, 0.7854], ["O", 0.8787, 0.3467, 0.6221], ["O", 0.535, 0.199, 0.5308], ["O", 0.8993, 0.5712, 0.6228], ["B", 0.3494, 0.2607, 0.861], ["B", 0.2739, 0.839, 0.6079], ["B", 0.8385, 0.0457, 0.5672], ["B", 0.351, 0.09, 0.4176], ["B", 0.7942, 0.6419, 0.3333], ["O", 0.5828, 0.9708, 0.4985], ["Ti", 0.1841, 0.1835, 0.7721], ["O", 0.0403, 0.5537, 0.2816], ["O", 0.968, 0.7256, 0.4849], ["B", 0.3126, 0.0472, 0.2656], ["O", 0.2374, 0.9718, 0.2267], ["O", 0.6601, 0.4984, 0.8713], ["B", 0.8425, 0.6428, 0.5071], ["B", 0.5922, 0.5726, 0.3855], ["B", 0.5514, 0.3132, 0.6974], ["O", 0.574, 0.615, 0.6292], ["O", 0.7075, 0.388, 0.5822], ["B", 0.825, 0.4327, 0.3456], ["B", 0.4249, 0.5539, 0.5237], ["O", 0.2448, 0.0418, 0.3093], ["B", 0.0644, 0.3212, 0.7868], ["O", 0.3991, 0.1074, 0.4645], ["O", 0.1855, 0.703, 0.7387], ["O", 0.6149, 0.3505, 0.7441], ["O", 0.5509, 0.6767, 0.5315], ["O", 0.9802, 0.9567, 0.8831], ["O", 0.2788, 0.1657, 0.8272], ["B", 0.1267, 0.4963, 0.292], ["O", 0.8273, 0.5542, 0.358], ["O", 0.8425, 0.8226, 0.6376], ["O", 0.8723, 0.7137, 0.2936], ["B", 0.014, 0.7718, 0.4386], ["O", 0.9107, 0.5583, 0.2064], ["B", 0.6553, 0.8321, 0.8634], ["B", 0.999, 0.9451, 0.7504], ["B", 0.3135, 0.8046, 0.7557], ["O", 0.8944, 0.8485, 0.7224], ["B", 0.2203, 0.7392, 0.4388], ["O", 0.6748, 0.3127, 0.2079], ["O", 0.3263, 0.2125, 0.5252], ["O", 0.3346, 0.8736, 0.7994], ["O", 0.1517, 0.3228, 0.8246], ["B", 0.4473, 0.2365, 0.499], ["O", 0.4516, 0.2472, 0.8898], ["O", 0.3801, 0.0242, 0.3796], ["O", 0.7984, 0.2831, 0.7412], ["O", 0.9481, 0.5271, 0.7312], ["O", 0.1863, 0.8674, 0.871], ["B", 0.9174, 0.816, 0.6757], ["O", 0.5111, 0.357, 0.4695], ["O", 0.8579, 0.1204, 0.6096], ["O", 0.9856, 0.9847, 0.7973], ["O", 0.7371, 0.9072, 0.5616], ["O", 0.2546, 0.6402, 0.4258], ["B", 0.48, 0.6262, 0.6579], ["O", 0.3321, 0.403, 0.2989], ["O", 0.4548, 0.1326, 0.2616], ["B", 0.2926, 0.0648, 0.3549], ["Ti", 0.5825, 0.3143, 0.2763], ["O", 0.4649, 0.5941, 0.244], ["O", 0.7089, 0.7193, 0.2355], ["B", 0.2644, 0.4258, 0.8508], ["O", 0.3333, 0.8576, 0.6532], ["B", 0.0553, 0.1919, 0.5166], ["Ti", 0.6352, 0.8387, 0.489], ["O", 0.2325, 0.5273, 0.2603], ["O", 0.9729, 0.8529, 0.4133], ["O", 0.3335, 0.3323, 0.7442], ["B", 0.3995, 0.405, 0.7034], ["O", 0.3982, 0.5243, 0.6914], ["B", 0.9042, 0.9229, 0.4273], ["B", 0.019, 0.6949, 0.631], ["O", 0.953, 0.8698, 0.2282], ["B", 0.3446, 0.5059, 0.2684], ["B", 0.8294, 0.4354, 0.6092], ["O", 0.6142, 0.2381, 0.6794], ["Ti", 0.4272, 0.9793, 0.5097], ["B", 0.0072, 0.367, 0.37], ["B", 0.2705, 0.8813, 0.8389], ["O", 0.6469, 0.5766, 0.4302], ["O", 0.048, 0.2294, 0.7516], ["B", 0.2908, 0.3046, 0.5426], ["O", 0.3918, 0.4416, 0.5523], ["O", 0.8995, 0.3921, 0.3745], ["B", 0.918, 0.4045, 0.7534], ["B", 0.9784, 0.5618, 0.2425], ["O", 0.4825, 0.3233, 0.3297], ["B", 0.4069, 0.8083, 0.6776], ["O", 0.6871, 0.1639, 0.5785], ["O", 0.0111, 0.4073, 0.7872], ["B", 0.8082, 0.2112, 0.6055], ["O", 0.8229, 0.7072, 0.8302], ["B", 0.6419, 0.254, 0.5642], ["O", 0.1343, 0.7398, 0.6019], ["B", 0.0502, 0.6511, 0.7516], ["O", 0.1016, 0.4167, 0.3318], ["O", 0.7786, 0.9324, 0.8431], ["O", 0.9146, 0.1095, 0.5263], ["B", 0.8412, 0.7647, 0.2525], ["O", 0.2621, 0.1283, 0.3947], ["O", 0.1514, 0.2579, 0.5527], ["O", 0.1116, 0.7459, 0.4175], ["B", 0.7051, 0.6365, 0.8592], ["O", 0.4636, 0.7411, 0.6527], ["O", 0.5013, 0.7397, 0.443], ["B", 0.6333, 0.4767, 0.4636], ["Ti", 0.7141, 0.739, 0.5891], ["O", 0.0968, 0.2055, 0.4694], ["O", 0.3329, 0.545, 0.4879], ["O", 0.7442, 0.3498, 0.3081], ["H", 0.7637, 0.3979, 0.1993], ["H", 0.6701, 0.2309, 0.1933], ["H", 0.9251, 0.8954, 0.1982], ["H", 0.1362, 0.9259, 0.2315], ["H", 0.5435, 0.9359, 0.8689], ["H", 0.065, 0.9511, 0.8779], ["H", 0.5109, 0.3392, 0.905], ["H", 0.3731, 0.6277, 0.8688]]}, "definitions": "The barrier for holes is the channel's valence edge less the insulator's, and that for electrons is the insulator's conduction edge less the channel's. By our own rule, the glass's valence edge passes over one filled level for every 20 anions, which in oxides usually puts it 0.2 to 0.7 eV under the highest, and with nitrogen can put it further. Its conduction edge passes over up to as many empty levels that are spread over fewer than ten atoms.", "run_times": ["r²SCAN and HSE06 on the channel in our DFT code, 2 runs (3 to 12 atoms): 8 to 30 s each on 16 vCPUs (AMD EPYC, Intel Xeon).", "melt, quench and vibrations of the glass with PET-MAD, 6 runs (130 atoms): 2,050 to 2,421 s each on 4 vCPUs (Intel Xeon).", "r²SCAN relaxation of the glass in our DFT code, 6 runs (130 atoms): 234 to 874 s each on 16 vCPUs (AMD EPYC).", "levels of the glass in our DFT code, once with HSE06 and twice with dielectric-dependent PBE0, 6 runs (130 atoms): 256 to 439 s each on 16 vCPUs (AMD EPYC).", "melt and quench of the film with PET-MAD, 16 runs (152 atoms): 2,511 to 3,055 s each on 4 vCPUs (AMD EPYC).", "relaxation of the sheet on the film with PET-MAD and D3, 16 runs (188 atoms): 616 to 870 s each on 4 vCPUs (AMD EPYC).", "r²SCAN+rVV10 relaxation of the stack in our DFT code, 16 runs (188 atoms): 75 to 127 s each on 16 vCPUs (AMD EPYC, Intel Xeon)."]}